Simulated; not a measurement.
{"formula": "TiFe6Ge6", "space_group": "P6/mmm", "property": "Bader charges", "method": {"name": "r²SCAN, with Bader's analysis of the density", "program": "our DFT code", "known_error": "In our tests on over 100 crystals, our DFT code's and VASP's mean charges of an element differed by 0.01 e in the median, and by about 0.3 e at most, in perchlorates, where our DFT code's match a calculation with all the electrons."}, "notes": ["Sites are numbered by element in the order of the structure's list, and are given only where an element's atoms differ by 0.05 e or more.", "A Bader charge is not an oxidation state: in a salt it's usually smaller, and in an alloy it also counts how the atoms share the space.", "Our own script averages the atoms' charges, and gives any maximum of the density on a bond between two like atoms of a non-metal or metalloid to those atoms.", "Electrons between the atoms, as in an electride, count as an atom's unless the density has a maximum there.", "The remaining notes are on the crystal's structure and ground state.", "r²SCAN puts the magnetic metals Cr, Fe and Co too low in energy beside many of their compounds, so one that has been made can seem unstable, most of all where that element is among its competing phases.", "r²SCAN can give a metal moments that are too large, or that the real one lacks, and can choose the wrong order."], "values": {"mean_charges_e": {"Ti": 1.35, "Fe": 0.15, "Ge": -0.38}, "charges_of_unlike_sites_e": {"Ge1": -0.64, "Ge2": -0.12, "Ge3": -0.38}, "mean_basin_volumes_Å3": {"Ti": 11.1, "Fe": 11.2, "Ge": 16.4}}, "structure": {"cell": {"a": 5.024, "c": 8.077}, "sites": [["Ti", "1a", 0, 0, 0], ["Fe", "6i", 0.5, 0, 0.2494], ["Ge", "2c", "1/3", "2/3", 0], ["Ge", "2d", "1/3", "2/3", 0.5], ["Ge", "2e", 0, 0, 0.3308]], "relaxed_in": "r²SCAN", "starting_structure": "a calculated one from the Materials Project"}, "ground_state": {"method": "r²SCAN", "program": "our DFT code", "energy_above_hull_meV_per_atom": 7, "magnetic_order": "antiferromagnetic"}, "run_times": {"this_property": ["Our DFT code, r²SCAN single point with Bader charges (13 atoms, 600 k-points, spin-polarised): 25 s on 16 vCPUs (AMD EPYC)."]}}